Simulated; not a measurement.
{"formula": "KTaP2O6(P2O7)", "space_group": "P2_12_12_1", "property": "vacancy", "of": {"defect": "O vacancy", "site": ["O", "4a", 0.15, 0.9361, 0.0919], "charge": 0}, "method": {"name": "r²SCAN supercell, relaxed in a fixed cell", "program": "dft", "known_error": "In 25 pure metals the vacancy's energy was 0.3 eV from the measured one on average and up to 1.1 eV off, and O's in twelve oxides 0.8 eV and up to 1.9; no alloy or metallic compound was checked, and of magnetic compounds only two oxides, whose O vacancies were 0.3 and 0.9 eV too high."}, "notes": ["It is in a supercell of 152 atoms that repeats every 11.0 Å.", "In the compound the chemical potential of O is at most its element's, and wherever it is lower, the vacancy costs less by as much.", "Only the neutral defect was calculated, though in a crystal with a gap a charged one may cost less.", "An element's sites are numbered in the order in which the structure lists them.", "The values leave out spin–orbit coupling.", "The remaining notes are on the crystal's structure and ground state.", "In a wide-gap oxide of Ti, V, Nb, Ta, Mo or W, the gap in r²SCAN is typically 0 to 15% below the measured edge of absorption, by our tests.", "With spin–orbit coupling a gap in r²SCAN is usually too narrow, so it needn't be nearer the real one than the gap without."], "caution": "The crystal's structure or ground state is in some doubt; see the notes after the results.", "values": {"formation_energy_with_its_atom_put_in_its_element_eV": 3.56, "the_same_with_no_atom_moved_eV": 3.87, "element_as": "O₂ molecules", "change_of_net_moment_muB": 0.0}, "structure": {"cell": {"a": 7.072, "b": 8.453, "c": 17.972}, "sites": [["K", "4a", 0.2402, 0.2006, 0.024], ["Ta", "4a", 0.2273, 0.7812, 0.7906], ["P", "4a", 0.0587, 0.7868, 0.073], ["P", "4a", 0.0803, 0.3921, 0.5729], ["P", "4a", 0.0992, 0.8418, 0.3207], ["P", "4a", 0.0984, 0.4005, 0.8344], ["O", "4a", 0.0083, 0.2688, 0.5119], ["O", "4a", 0.0052, 0.8328, 0.8542], ["O", "4a", 0.042, 0.557, 0.5543], ["O", "4a", 0.0523, 0.8414, 0.4], ["O", "4a", 0.0683, 0.3005, 0.2317], ["O", "4a", 0.0833, 0.8321, 0.7022], ["O", "4a", 0.0989, 0.399, 0.9158], ["O", "4a", 0.1168, 0.2394, 0.3828], ["O", "4a", 0.1346, 0.563, 0.7976], ["O", "4a", 0.15, 0.9361, 0.0919], ["O", "4a", 0.185, 0.9974, 0.2905], ["O", "4a", 0.1978, 0.6384, 0.0787], ["O", "4a", 0.2436, 0.7075, 0.2961]], "relaxed_in": "r²SCAN", "starting_structure": "a calculated one from the Materials Project"}, "ground_state": {"method": "r²SCAN", "program": "dft", "energy_above_hull_meV_per_atom": 0, "magnetic_order": "none"}, "notes_on_the_results": {"notes": ["Of the sites that DFT relaxed, the cheapest is O10.", "Relaxing moves the nearest atom, P, by 0.17 Å inwards.", "The crystal's gap in r²SCAN is 4.32 eV, and the vacancy leaves 2.0 electrons in it, about 0.6 eV above the valence band.", "A learned potential (PET-OMat) gave DFT its first guesses. It also pushed the atoms around this vacancy to look for other minima, and the lowest that it reached in that way led DFT to the same energy as another starting structure. Also relaxed: O3, 0.10 eV higher (its largest move is P's 0.18 Å and its highest filled level lies about 0.6 eV above the valence band); O7, 0.15 eV higher (its largest move is P's 0.12 Å and its highest filled level lies about 0.8 eV above the valence band); O4, 0.21 eV higher (its largest move is P's 0.14 Å and its highest filled level lies about 0.8 eV above the valence band); O13, 0.73 eV higher; O12, 0.81 eV higher; O1, 0.84 eV higher. Further sites were relaxed only with that potential, which puts O8, O5, O2 and 3 more higher, though it can misrank them.", "The remaining notes are on the crystal's structure and ground state.", "The ground state's band edges weren't searched for again with spin–orbit coupling, so its gap with that may be too wide."]}, "run_times": {"this_property": ["Choice of a supercell: 2 s on 16 vCPUs (AMD EPYC).", "The learned potential PET-OMat, relaxations of a supercell with a vacancy (151 atoms, 13 defect positions): 15 min on 16 vCPUs (AMD EPYC).", "r²SCAN relaxation in a fixed cell, 12 runs (4 k-points): from 41 s (152 atoms, 6 steps) to 2.4 min (151 atoms, 11 steps) on 16 vCPUs, summing to 15 min.", "r²SCAN single point, 33 runs: from 25 s (76 atoms, 16 k-points) to 2.1 min (151 atoms, 4 k-points, spin-polarised) on 16 vCPUs, summing to 31 min.", "Together these used 16 vCPU-hours.", "Its runs, timed or not, include those on the perfect crystal, but not any shared ones behind its element's energy."]}}